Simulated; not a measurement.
{"property": "capture of carriers at a defect's level", "host": "α-Al₂O₃", "formula": "Al2O3", "space_group": "R-3c", "defect": "an interstitial Au", "symbol": "Au_i", "level": "(+3/+2)", "method": "Every value is calculated by DFT, and not measured, in our plane-wave PAW DFT code. Each is under its method's name: the screened hybrid HSE06; DD-r²SCAN, which is r²SCAN with a share of 1/ε∞ = 0.322 of unscreened exact exchange; the middle-range hybrid HISS; or plain r²SCAN, whose gap is too narrow. The cell has 190 sites, on r²SCAN's lattice, with one mean-value k-point and smooth cutoffs centred on 510 eV (HSE06 and HISS) and 540 eV (DD-r²SCAN and r²SCAN). Each charge's start came from a search of many sites, shapes and spins in r²SCAN and HSE06. HSE06 relaxed those starts. To find two states that a downhill path joins, one charge's structure is then given the other charge and relaxed. Each method relaxed both states at those spins, and followed each along the line through the minima, with closed shells kept unpolarised. Lower electronic states were searched for at both minima's structures, and not at the other points. The points take a looser SCF tolerance than the default, which moved a test's energy by under 0.2 meV. Where the carrier leaves its orbital on the defect, the difference of the two curves is extended as a straight line. Levels have Kumagai and Oba's correction (Phys. Rev. B 89, 195205), and count from that method's own band edges. The ions beyond the cell are added, as a second vibration that a point charge displaces, to the relaxation energies, Huang–Rhys factors, light, barriers and cross-sections. Cross-sections follow Alkauskas, Yan and Van de Walle (Phys. Rev. B 90, 075202), on each method's anharmonic curves. All take HSE06's electron–phonon coupling with the bands within 26 meV of the edge, uncorrected for the cell's charge, and a point charge's Sommerfeld factor at HSE06's harmonic mean mass. That analysis is by our own code. There is no spin–orbit coupling, dispersion term, vibrational entropy or narrowing of the gap by vibrations.", "lab_check": {"result": "This kind missed most of the marks that were set before it was compared with measurements. Only its levels passed. The figures are HSE06's, mostly for Si, Ge and GaN, and no gate oxide or silicon nitride was checked.", "levels": "Passed in HSE06 and DD-r²SCAN, and missed in the other two. 55 of 57 were found, and missed by 0.13 eV on average (10% of the gap), and by up to 0.67. DD-r²SCAN's missed by 0.13, HISS's by 0.18 and r²SCAN's by 0.28. Differences within a host missed by 0.14 eV, which is 90% of their mean size, though those over 0.2 eV had the right sign in 93% of pairs. The only three in oxides (Ga₂O₃ and ZnO) were all about 0.4 eV too shallow (34 to 71% of their depth). HSE06's gaps of GaN and AlN are 8% too narrow, and the other hybrids' 5 to 16% too wide. Oxides' gaps may be further off.", "relaxation_energies": "Missed. 20 were too large by 0.17 eV on average (53% of the measured mean), as an offset and not a factor, and the other hybrids' were larger still. In GaN about 0.07 eV of that comes from how the measured ones are defined. Changes within a host were good to 28%, and those over 0.1 eV had the right sign in 96% of pairs. Ten phonon energies were 37% too low, largely as they leave out the ions beyond the cell.", "light": "Missed. All 16 energies were too low, by 0.45 eV on average (17%; DD-r²SCAN's missed by 12% and HISS's by 11%) and by up to 1.3 in ZnO, though changes over 0.2 eV within a host all had the right sign. Ten widths in GaN were within 11% on average, but their order was unreliable.", "cross_sections": "Missed badly. 30 of 44 got a value. The 16 that release under three times their relaxation energy were off by a median factor of 10, and by up to 10⁵. The other 14 were off by a median factor of about 6,000, and by up to 10¹⁰ or more, nearly all too low, as were all 7 at attractive centres.", "barriers": "Missed. The cross-sections' own had a value for only 11, which missed by 0.02 eV on average, or as much as their size. Of the 16 classical barriers on the curves, 8 were under 0.1 eV, and the rest were 0.12 to 2.3 eV. So a high barrier or a small cross-section here doesn't show that the real capture is slow."}, "known_error": "A random sample, of 69 levels of 25 defects, was repeated in HSE06 in a cell about twice as large, at one k-point. In gaps over 2 eV the levels moved by 0.3% of the gap on average, the relaxation energies by 1.5% of their mean and the barriers by 5% of theirs. In narrower gaps those were 1.3%, 7% and 27%, the last mostly in a few cases. Cross-sections typically moved under twofold, but at worst by over 10⁵ (in Ge). By the later, fuller set of those repeats, about one in nine distances between the minima, and one in seven Huang–Rhys factors, moved by 10% or more. Searching 26 crossings in all coordinates changed their barriers by about 20% of their mean, and lowered 5 by over 0.1 eV. In a small cell, VASP's HSE06 repeated 172 sums of the two relaxation energies to 0.3% of their mean in the wider gaps, and to 0.5% in the narrower. In one more it ended in another electronic state, and was 55% higher. A barrier that rests on an extended curve is rough. Searching 47 defects again, with three times the random moves, found a state that was over 0.1 eV lower at 5 of their 154 stable charges (3%), all in oxides.", "definitions": "Q is the mass-weighted distance along the straight line from the higher charge's minimum (x = 0) to the lower's (x = 1). A charge's relaxation energy is its energy at the other's structure above its own minimum. Its phonon energy is from the cell's curvature along Q about that minimum, and its Huang–Rhys factor counts the phonons in its relaxation. A barrier on the curves is the least classical energy at which the two states meet, with the carrier at its band's edge. Tunnelling or a crossing off the line can make a real activation energy far lower, and a repulsive centre's field adds to it. Marcus's is (released − λ)²/4λ, for the mean relaxation energy λ, where the two are within twofold. A capture is inverted if it releases more than the final charge's relaxation energy. Light's energies are vertical ones, between the level and that band's edge. They're given where they lie in the gap and both charges keep the carrier on the defect, and don't show that it glows. A width is at half height, for a Gaussian. It takes one vibration along the line for all those in the cell, and so is narrower than they would give wherever soft and stiff ones both take part. A cross-section is for direct capture by many phonons alone, into one final structure, and is the coefficient over √(3kT/m), with the density-of-states mass. It leaves out capture through excited or hydrogen-like states, other vibrations, Auger capture and light, so a real one can be far larger. The carrier is taken to be in its band, though many oxides trap holes by themselves. A host's atom between the sites, with an empty site beside it, has sometimes just swung aside by about 1 Å, with its bonds whole. A small v is a vacancy.", "notes_with_values_in_HSE06_unless_they_name_another_method": ["Some of these results are doubtful; see the notes after them."], "band_gap_eV": {"HSE06": 8.11, "DD-r²SCAN": 10.15, "HISS": 9.45, "r²SCAN": 7.15}, "level_above_valence_band_eV": {"HSE06": 2.05, "DD-r²SCAN": 3.01, "HISS": 2.69, "r²SCAN": 1.38}, "distance_between_the_minima_u½Å": {"HSE06": 2.16, "DD-r²SCAN": 4.43, "HISS": 4.48, "r²SCAN": 1.82}, "longest_move_of_an_atom_Å": {"HSE06": 0.19, "DD-r²SCAN": 0.63, "HISS": 0.63, "r²SCAN": 0.17}, "part_of_each_relaxation_energy_from_ions_beyond_the_cell_eV": 0.39, "states": [{"charge": 3, "net_spin_μB": 0, "structure_in_HSE06": "One Al lies between the sites, with 6 O at 1.79 to 2.10 Å. One Al lies between the sites, with 6 O at 1.79 to 2.10 Å. One Au lies between the sites, with 3 O at 1.87 to 1.96 Å. A 6-fold site of Al is empty, 1.50 Å from the Al, 4.15 Å from the Al and 1.39 Å from the Au. A 6-fold site of Al is empty, 4.15 Å from the Al, 1.50 Å from the Al and 1.39 Å from the Au. The two empty sites are 2.65 Å apart.", "relaxation_energy_eV": {"HSE06": 1.12, "DD-r²SCAN": 1.3, "HISS": 1.33, "r²SCAN": 1.01}, "phonon_energy_meV": {"HSE06": 36, "DD-r²SCAN": 35, "HISS": 36, "r²SCAN": 40}, "Huang_Rhys_factor": {"HSE06": 24.0, "DD-r²SCAN": 29.0, "HISS": 30.0, "r²SCAN": 19.0}}, {"charge": 2, "net_spin_μB": 1, "structure_in_HSE06": "One Al lies between the sites, with 6 O at 1.79 to 2.14 Å. One Al lies between the sites, with 6 O at 1.79 to 2.14 Å. One Au lies between the sites, with 3 O at 1.92 to 2.04 Å. A 6-fold site of Al is empty, 1.45 Å from the Al, 4.10 Å from the Al and 1.36 Å from the Au. A 6-fold site of Al is empty, 4.10 Å from the Al, 1.45 Å from the Al and 1.36 Å from the Au. The two empty sites are 2.65 Å apart.", "relaxation_energy_eV": {"HSE06": 1.27, "DD-r²SCAN": 2.75, "HISS": 2.8, "r²SCAN": 1.14}, "phonon_energy_meV": {"HSE06": 40, "DD-r²SCAN": 39, "HISS": 39, "r²SCAN": 43}, "Huang_Rhys_factor": {"HSE06": 26.0, "DD-r²SCAN": 64.0, "HISS": 65.0, "r²SCAN": 21.0}}], "electron_capture": {"reaction": "Au_i(+3) + e⁻ → Au_i(+2)", "centre": "attractive", "energy_released_eV": {"HSE06": 6.06, "DD-r²SCAN": 7.14, "HISS": 6.76, "r²SCAN": 5.78}, "barrier_rests_on_an_extended_curve_in": "DD-r²SCAN and HISS", "barrier_on_the_curves_eV": {"HSE06": "over 2.5", "DD-r²SCAN": "over 2.5", "HISS": "over 2.5", "r²SCAN": "over 2.5"}, "Marcus's_barrier_eV": {"HSE06": "over 2.5", "r²SCAN": "over 2.5"}, "emitted_light_eV": {"HSE06": 4.79, "DD-r²SCAN": 4.39, "HISS": 3.95, "r²SCAN": 4.64}, "its_width_at_0_K_eV": {"HSE06": 0.67, "DD-r²SCAN": 0.78, "HISS": 0.78, "r²SCAN": 0.66}, "absorbed_light_that_frees_the_carrier_eV": {"HSE06": 7.18, "DD-r²SCAN": 8.44, "HISS": 8.09, "r²SCAN": 6.78}, "doubts_on_the_cross_section": "In HSE06 the capture releases over three times its relaxation energy, where one vibration gives far too little, and other routes usually take over. An attractive centre often captures much faster through its hydrogen-like states.", "direct_multiphonon_cross_section_at_300_K_cm²": {"HSE06": "under 1e-24", "r²SCAN": "under 1e-24"}, "in_HSE06": {"coupling_eV_per_u½Å": 0.057, "coupling_taken_at": "Au_i(+2)", "Sommerfeld_factor_at_300_K": 30.0}}, "hole_capture": {"reaction": "Au_i(+2) + h⁺ → Au_i(+3)", "centre": "repulsive", "energy_released_eV": {"HSE06": 2.05, "DD-r²SCAN": 3.01, "HISS": 2.69, "r²SCAN": 1.38}, "barrier_on_the_curves_eV": {"r²SCAN": 0.04}, "Marcus's_barrier_eV": {"HSE06": 0.15, "r²SCAN": 0.02}, "emitted_light_eV": {"HSE06": 0.93, "DD-r²SCAN": 1.71, "HISS": 1.36, "r²SCAN": 0.37}, "its_width_at_0_K_eV": {"HSE06": 0.61, "DD-r²SCAN": 0.54, "HISS": 0.54}, "absorbed_light_that_frees_the_carrier_eV": {"HSE06": 3.32, "DD-r²SCAN": 5.76, "HISS": 5.49, "r²SCAN": 2.51}, "doubts_on_the_cross_section": "The coupling along the line is very weak, as it is where symmetry forbids it, so other vibrations, or a band just past the edge, may carry the capture. A point charge overstates the repulsion of so heavy or weakly screened a carrier.", "direct_multiphonon_cross_section_at_300_K_cm²": {"HSE06": 2.3e-24, "r²SCAN": 5.7e-23}, "in_HSE06": {"coupling_eV_per_u½Å": 0.0015, "coupling_taken_at": "Au_i(+3)", "Sommerfeld_factor_at_300_K": 5.9e-06, "coefficient_at_300_K_cm³_per_s": 1.9e-17, "cross_section_cm²": {"150 K": "under 1e-24", "450 K": 2.3e-23}, "its_activation_energy_near_300_K_eV": 0.15}}, "agreement_between_methods": {"the_level_lies": {"in the gap's lower half": "HSE06, DD-r²SCAN, HISS and r²SCAN"}, "the_lower_barrier_on_the_curves_is": {"the hole's": "HSE06, DD-r²SCAN, HISS and r²SCAN"}, "the_electron's_capture_is": {"inverted": "HSE06, DD-r²SCAN, HISS and r²SCAN"}, "the_hole's_capture_is": {"inverted": "HSE06, DD-r²SCAN, HISS and r²SCAN"}, "range_of_λ_among_the_hybrids_as_percent_of_its_mean": 50}, "atoms_in_HSE06": {"orbital_that_takes_the_carrier": "By Löwdin's projections at x = 0.5 and one k-point, which can make like atoms differ, it has 42% on Au1 (mostly d), 22% on O9 (mostly p), 9% on O7 (mostly p) and 9% on O8 (mostly p), and 1% on the half of the atoms that is furthest from the defect.", "bonds_and_near_distances_that_change_most_Å_from_+3_to_+2": ["O12–Al5 2.138 → 1.999", "O12–Al6 2.139 → 2.006", "O9–Au1 1.965 → 2.045", "Al4–O9 1.822 → 1.755", "O9–Al3 1.821 → 1.754", "O10–Al2 2.033 → 2.090"], "columns": "atom | place at x = 0, in Å from the defect's middle | move to x = 1, in Å | moments at x = 0 and 1, in μB | Bader charges likewise", "nearest_atoms": ["Al1 | 0.06 -0.09 -2.83 | -0.01 0.02 0.06 | 0.00 0.00 | 2.57 2.57", "Al2 | 0.04 -0.09 2.83 | -0.01 0.02 -0.05 | 0.00 0.00 | 2.57 2.57", "Au1 | -0.17 0.30 0.00 | 0.06 -0.10 0.00 | 0.00 0.48 | 1.15 0.77", "O1 | 1.73 -0.15 2.23 | 0.01 0.00 0.00 | 0.00 0.00 | -1.72 -1.72", "O2 | -0.73 -1.58 -2.23 | 0.00 -0.01 0.00 | 0.00 0.00 | -1.72 -1.72", "O3 | -0.92 -1.48 2.21 | 0.00 0.00 0.01 | 0.00 0.00 | -1.72 -1.72", "O4 | 1.75 0.04 -2.22 | 0.00 0.01 -0.01 | 0.00 0.00 | -1.72 -1.72", "O5 | -0.71 1.43 2.22 | -0.02 0.04 0.03 | 0.00 0.02 | -1.68 -1.71", "O6 | -0.89 1.32 -2.22 | -0.03 0.04 -0.03 | 0.00 0.02 | -1.68 -1.71", "O7 | 1.24 1.52 0.22 | -0.02 0.05 -0.02 | 0.00 0.07 | -1.34 -1.43", "O8 | -1.93 -0.31 -0.22 | -0.04 0.05 0.02 | 0.00 0.07 | -1.34 -1.43", "O9 | 0.81 -1.41 0.00 | 0.10 -0.16 0.00 | 0.00 0.21 | -1.28 -1.41", "O10 | 0.73 -1.40 4.22 | 0.00 -0.01 0.01 | 0.00 0.00 | -1.74 -1.74", "O11 | 0.86 -1.34 -4.22 | 0.00 0.00 0.00 | 0.00 0.00 | -1.74 -1.74", "O12 | -1.52 2.63 0.00 | -0.08 0.14 0.00 | 0.00 0.03 | -1.64 -1.71", "Al3 | 2.41 -1.41 0.86 | 0.02 -0.03 -0.01 | 0.00 0.01 | 2.59 2.59", "Al4 | 0.01 -2.80 -0.86 | 0.02 -0.03 0.01 | 0.00 0.01 | 2.59 2.59", "Al5 | -2.36 4.06 1.34 | 0.00 0.00 -0.02 | 0.00 0.00 | 2.59 2.59", "Al6 | -2.34 4.08 -1.34 | -0.01 0.00 0.02 | 0.00 0.00 | 2.59 2.59"]}, "curves_in_HSE06": {"columns": "x | Q in u½Å | the cell's energy in eV above its own minimum, of Au_i(+3) | of Au_i(+2). Brackets mark a point that the curve leaves out, as one charge's electrons are changing their state there or before it, and a dash one that wasn't obtained.", "points": ["-1.84 | -3.97 | 2.621 | 7.104", "-1.36 | -2.95 | 1.410 | 4.929", "-0.90 | -1.95 | 0.605 | 3.178", "-0.44 | -0.95 | 0.142 | 1.817", "0.00 | 0.00 | 0.000 | 0.876", "0.25 | 0.54 | 0.046 | 0.493", "0.50 | 1.08 | 0.182 | 0.219", "0.75 | 1.62 | 0.409 | 0.055", "1.00 | 2.16 | 0.724 | 0.000", "1.40 | 3.03 | 1.411 | 0.140", "1.83 | 3.95 | 2.387 | 0.600", "2.26 | 4.89 | 3.621 | 1.401", "2.72 | 5.88 | 5.153 | 2.600"]}, "host_crystal": {"primitive_cell_Å": ["-4.7596 0.0000 0.0000", "2.3798 -4.1219 0.0000", "-2.3798 1.3740 4.3321"], "supercell_matrix": [[-2, -3, -1], [0, 2, -1], [3, 0, -1]], "nearest_image_Å": 12.7, "means_over_directions_in_r²SCAN": {"optical_permittivity": 3.1, "static_permittivity": 10.1, "mean_longitudinal_optical_phonon_meV": 108}, "masses_of_one_band_and_valley_in_HSE06": {"electron": {"density_of_states": 0.38, "harmonic_mean": 0.38}, "hole": {"density_of_states": 2.1, "harmonic_mean": 0.9}}}, "notes_on_the_results": {"notes_with_values_in_HSE06_unless_they_name_another_method": ["The search for starts, in HSE06 or r²SCAN, met a state well under its own lowest Au_i(+3), at this charge or another, in which the host had rearranged further or another defect had formed. That state wasn't taken as a start.", "This Au_i(+2) lies 0.54 eV above the lowest that was found at that charge, which is no longer the defect as it's named. The level between the two charges' lowest states is at 1.51 eV from the valence band's edge.", "The search for starts, in HSE06 or r²SCAN, met a state well under its own lowest Au_i(+2), at this charge or another, in which the host had rearranged further or another defect had formed. That state wasn't taken as a start.", "In DD-r²SCAN and HISS an atom ended over 0.25 Å from its start, so the values are for another structure than HSE06's.", "In DD-r²SCAN and HISS an atom moves by over 0.6 Å, so one straight vibration describes the change only roughly."]}, "run_times": ["HSE06 relaxation and search for lower electronic states in our DFT code, 3 runs (191 atoms): 21 to 24 s each on one H100.", "HSE06 in our DFT code: both charges' relaxations, the points of both curves, and the searches for lower electronic states (191 atoms): 157 s on one H100.", "HSE06 relaxation of the perfect supercell, and band edges in the primitive cell, in our DFT code (190 atoms): 22 s on one H200.", "HSE06 electron–phonon couplings with the band edges in our DFT code (191 atoms): 109 s on one H100.", "DD-r²SCAN in our DFT code: both charges' relaxations, the points of both curves, and the searches for lower electronic states (191 atoms): 223 s on one H100.", "DD-r²SCAN relaxation of the perfect supercell, and band edges in the primitive cell, in our DFT code (190 atoms): 14 s on one H200.", "HISS in our DFT code: both charges' relaxations, the points of both curves, and the searches for lower electronic states (191 atoms): 378 s on one H100.", "HISS relaxation of the perfect supercell, and band edges in the primitive cell, in our DFT code (190 atoms): 28 s on one H200.", "r²SCAN in our DFT code: both charges' relaxations, the points of both curves, and the searches for lower electronic states (191 atoms): 1,039 s on 32 vCPUs (AMD EPYC 9755).", "r²SCAN relaxation of the perfect supercell, and band edges in the primitive cell, in our DFT code (190 atoms): 12 s on 32 vCPUs (AMD EPYC)."]}